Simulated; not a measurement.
{"formula": "BaYCuTe3", "space_group": "Cmcm", "property": "point defect", "of": {"defect": "Ba vacancy"}, "method": {"name": "r²SCAN+rVV10 supercell at one k-point, searched from several starting structures in PBEsol, corrected for its size, and set against HSE06's band edges", "program": "VASP 6.6.1, with our DFT code for the band edges and the permittivity, and pydefect 0.10.1 for the correction"}, "notes": ["Charges from +2 to −2 were calculated, in a supercell of 48 atoms whose images lie 9.9 Å apart. There, at one mean-value k-point, away from Γ, VASP relaxed 19 defect structures with PBEsol, and then, with r²SCAN+rVV10, the best at each charge that the defect held. A relaxation stops, often at its first step in the second functional, once it is predicted to gain under 4 meV more in the first or 8 meV in the second, and that gain is counted. One that runs out of steps may have up to 50 meV left. The size correction (after Kumagai and Oba) uses a static permittivity of 13.5 to 17.6 by axis.", "The remaining notes are on the crystal's structure and ground state.", "r²SCAN+rVV10 puts Cu's and Ag's filled d levels too high, so such a compound's gap is typically 0.6 to 1.1 eV too narrow, and can close.", "With spin–orbit coupling a gap in r²SCAN+rVV10 is usually too narrow, so it needn't be nearer the real one than the gap without."], "caution": "Some of these results are doubtful; see the notes after them.", "structure": {"cell": {"a": 4.41, "b": 14.79, "c": 11.355}, "sites": [["Ba", "4c", 0, 0.2507, 0.25], ["Y", "4a", 0, 0, 0], ["Cu", "4c", 0, 0.5334, 0.25], ["Te", "4c", 0, 0.9306, 0.25], ["Te", "8f", 0, 0.3625, 0.5613]], "relaxed_in": "r²SCAN+rVV10", "starting_structure": "a measured one from the Crystallography Open Database"}, "values": {"host_band_gap_eV": 1.16, "stable_charges": [0, -1, -2], "transition_levels": [{"charges": "0/-1", "above_valence_band_eV": 0.02, "below_conduction_band_eV": 1.14, "kind": "shallow acceptor"}, {"charges": "-1/-2", "above_valence_band_eV": 0.09, "below_conduction_band_eV": 1.07, "kind": "shallow acceptor"}], "formation_energy_with_fermi_level_at_valence_band_top_eV": {"0": 1.29, "-1": 1.31, "-2": 1.41}, "formation_energy_with_fermi_level_in_mid_gap_eV": 0.24, "growth_for_these_energies": {"favours_the_defect": "most", "chemical_potentials_from_elements_at_0_K_eV": {"Ba": -4.49}, "in_equilibrium_with": ["solid Cu₅Te₄ from our own calculations", "solid Y₂Te₃ from the Materials Project", "solid YTe₃ from the Materials Project"]}, "opposite_growth": {"chemical_potentials_from_elements_at_0_K_eV": {"Ba": -3.62}, "in_equilibrium_with": ["elemental Cu", "solid BaTe from the Materials Project", "solid BaY₂Te₄ from the Materials Project"], "adds_to_formation_energy_eV": 0.87}}, "ground_state": {"method": "r²SCAN+rVV10", "program": "our DFT code", "energy_above_hull_meV_per_atom": 0, "magnetic_order": "none"}, "notes_on_the_results": {"notes": ["Aligned by the mean electrostatic potential, HSE06's valence-band top lies 0.36 eV below r²SCAN+rVV10's, and its conduction-band bottom 0.06 eV above r²SCAN+rVV10's, whose gap is 0.74 eV with the supercell's settings. These values leave out spin–orbit coupling, which narrows the ground state's gap by 0.19 eV. Unless it is said below, a deep level stays put while those edges move, so its depth changes by that edge's shift.", "The level (0/−1) is shallow: no deeper state of its hole was found by a search that began in PBEsol, and a hydrogen-like model with a calculated band mass of 0.41 free-electron masses binds it by roughly 0.023 eV. The level (−1/−2) is shallow: no deeper state of its hole was found by a search that began in PBEsol, and a hydrogen-like model with a calculated band mass of 0.41 free-electron masses binds it by roughly 0.094 eV.", "At a charge of −2, its 8 nearest Te (at first 3.46 to 3.90 Å away) move by under 0.05 Å on average, and its 3 nearest Cu (at first 3.90 to 4.18 Å away) move about 0.05 Å outwards.", "At a charge of +2 at least one starting structure didn't settle, or rearranged the whole cell, and is left out. At a charge of 0 or above, the vacancy's holes can bond the anions around it in many ways. So further starting structures brought those anions together, or moved one towards the empty site. The most promising new structures, if any, were also relaxed in r²SCAN+rVV10, and count where it finds them clearly lower. A still lower one isn't ruled out.", "These numbers aren't settled, and are only for information. With the Fermi level at the valence-band top, the formation energy came out at 2.53 eV at a charge of +2.", "With the Fermi level less than 0.46 eV below the conduction-band bottom its energy is below zero, so it would form until it had pushed the Fermi level back."], "on_the_method": {"known_error": "This sort of defect wasn't checked systematically, but donors' levels deeper than 0.1 eV were 0.4 eV from measured ones on average, and anion vacancies' 0.6 eV; formation energies were 0.5 eV off for Schottky and Frenkel pairs, nearly all in halides, and a like calculation of neutral oxygen vacancies was 0.8 eV off."}}, "run_times": {"this_property": ["Our DFT code, r²SCAN single point, 2 runs (12 atoms): 10 s (24 k-points) and 18 s (120 k-points) on 4 vCPUs (AMD EPYC).", "Our DFT code, r²SCAN single point with band energies (12 atoms, 80 k-points, bands at 82 k-points): 15 s on 16 vCPUs (AMD EPYC).", "Our DFT code, r²SCAN single point with band energies (12 atoms, 80 k-points, bands at 17 k-points): 11 s on 4 vCPUs (AMD EPYC).", "Our DFT code, HSE06 single point with band energies (12 atoms, 48 k-points, bands at 1 k-point): 3.0 min on 16 vCPUs (AMD EPYC).", "Our DFT code, HSE06 single point (12 atoms, 48 k-points): 2.6 min on 16 vCPUs (AMD EPYC).", "Our DFT code, r²SCAN single point with band energies (12 atoms, 81 k-points, bands at 4 k-points): 20 s on 4 vCPUs (AMD EPYC).", "Our DFT code, r²SCAN DFPT Γ-point phonons, permittivity and Born charges with their ground state (12 atoms, 80 k-points, 605-point k-mesh for the density and further k-points of its own for the field's response): 2.7 min on 16 vCPUs (AMD EPYC).", "pydefect, finite-size charge corrections, 9 runs: 2 to 3 s each on 4 vCPUs (AMD EPYC), summing to 23 s.", "Its runs, timed or not, include those on the perfect crystal, and any on an element, but not those behind its hull of competing phases."]}}